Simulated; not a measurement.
{"formula": "Cs4RbH5", "space_group": "R-3m", "property": "band gap", "method": {"name": "HSE06, without phonons or spin–orbit coupling, but for the values that name the coupling", "program": "dft", "known_error": "In our tests on 150 semiconductors to which it gave 1 to 4 eV, HSE06 missed the measured gap by 0.3 eV on average, and was up to about 1 eV too narrow in ionic ones."}, "notes": ["Coordinates of k are in the reciprocal axes of the conventional cell."], "structure": {"cell": {"a": 4.389, "c": 54.07}, "sites": [["Cs", "6c", 0, 0, 0.2006], ["Cs", "6c", 0, 0, 0.3981], ["Rb", "3a", 0, 0, 0], ["H", "3b", 0, 0, 0.5], ["H", "6c", 0, 0, 0.0987], ["H", "6c", 0, 0, 0.303]], "relaxed_in": "r²SCAN+rVV10", "starting_structure": "a calculated one from the Alexandria database"}, "values": {"band_gap_eV": 3.28, "gap_type": "direct", "valence_top_at": "zone-boundary point k = (0, 0, 1.5)", "conduction_bottom_at": "zone-boundary point k = (0, 0, 1.5)", "least_direct_gap_eV": 3.28, "band_gap_with_spin_orbit_eV": 3.28}, "ground_state": {"method": "r²SCAN+rVV10", "program": "dft", "energy_above_hull_meV_per_atom": 8, "band_gap_eV": 2.61, "magnetic_order": "none"}, "notes_on_the_results": {"notes": ["The conduction bands are as low at the zone-boundary point k = (0.5, 0, 0.5), to within 0.01 eV.", "Spin–orbit coupling doesn't change the gap in r²SCAN on this structure, and so is taken not to change HSE06's."]}, "run_times": {"this_property": ["HSE06 single point with band energies (10 atoms, 49 k-points, bands at 3 k-points): 15 s on 16 vCPUs (AMD EPYC).", "r²SCAN single point, 2 runs (10 atoms): 7 s (49 k-points) and 10 s (169 k-points) on 4 vCPUs (AMD EPYC).", "r²SCAN single point with band energies, 2 runs (10 atoms, 49 k-points): 7 s (bands at 8 k-points) and 9 s (bands at 29 k-points) on 4 vCPUs (AMD EPYC).", "r²SCAN+SOC single point with band energies (10 atoms, 49 k-points, with a search for the band edges over many further k-points): 9 s on 16 vCPUs (AMD EPYC).", "Together these used 8.6 vCPU-minutes.", "Of these, the runs added for a study of the band edges with spin–orbit coupling (methods run: r²SCAN, r²SCAN+SOC) used 4.6 vCPU-minutes.", "A calculation may also rest on runs that weren't added for it."]}}